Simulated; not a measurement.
{"formula": "La2CuGaSe5", "space_group": "Cmc2_1", "property": "point defect", "of": {"defect": "Si on Ga's site"}, "method": {"name": "HSE06 supercell at one k-point, with the atoms held where r²SCAN+rVV10 left them after a search in PBEsol, and corrected for its size", "program": "VASP 6.6.1, with our DFT code for the band gap and the permittivities, and pydefect 0.10.1 for the correction"}, "notes": ["Charges from +1 to −1 were calculated, in a supercell of 54 atoms whose images lie 10.9 Å apart. There, at one mean-value k-point, away from Γ, VASP relaxed eleven defect structures with PBEsol, and then, with r²SCAN+rVV10, the best at each charge that the defect held. A relaxation stops, often at its first step in the second functional, once it is predicted to gain under 4 meV more in the first or 8 meV in the second, and that gain is counted. One that runs out of steps may have up to 50 meV left. The size correction (after Kumagai and Oba) uses a static permittivity of 16.7 to 18.6 by axis.", "Only the nearest neighbours are listed, so longer bonds may be left out.", "A shallow level's depth isn't the hybrid's own, since the model takes its mass and permittivity from the study in r²SCAN.", "The remaining notes are on the crystal's structure and ground state.", "r²SCAN+rVV10 puts Cu's and Ag's filled d levels too high, so such a compound's gap is typically 0.6 to 1.1 eV too narrow, and can close."], "caution": "Some of these results are doubtful; see the notes after them.", "structure": {"cell": {"a": 4.085, "b": 17.989, "c": 11.919}, "sites": [["La", "4a", 0, 0.1174, 0], ["La", "4a", 0, 0.1323, 0.3838], ["Cu", "4a", 0, 0.2457, 0.6018], ["Ga", "4a", 0, 0.4259, 0.2312], ["Se", "4a", 0, 0.0434, 0.6251], ["Se", "4a", 0, 0.2933, 0.0264], ["Se", "4a", 0, 0.3136, 0.3373], ["Se", "4a", 0, 0.3614, 0.6894], ["Se", "4a", 0, 0.4992, 0.903]], "relaxed_in": "r²SCAN+rVV10", "starting_structure": "a calculated one from the Alexandria database"}, "values": {"host_band_gap_eV": 1.4, "stable_charges": [1, 0], "transition_levels": [{"charges": "+1/0", "above_valence_band_eV": 1.39, "below_conduction_band_eV": 0.01, "kind": "shallow donor"}]}, "ground_state": {"method": "r²SCAN+rVV10", "program": "our DFT code", "energy_above_hull_meV_per_atom": 43, "magnetic_order": "none"}, "notes_on_the_results": {"notes": ["VASP then ran HSE06 on three of the defect's structures and on the perfect cell, with the atoms held. Those are the states that were stable in r²SCAN or might become so, and the hybrid hasn't tested any other charge. The valence-band top is the perfect cell's highest level, moved by r²SCAN's step from its k-point to the true top, and the gap of 1.4 eV is HSE06's by our DFT code.", "As the Fermi level rises through the gap, the defect's charge goes from +1 to 0. (+1/0) is shallow: no deeper state of its electron was found, and a hydrogen-like model with a calculated band mass of 0.31 free-electron masses binds it by roughly 0.014 eV. No negative state was found to be stable in the gap (though the crossing (+1/−1) lies only 0.32 eV inside the conduction band).", "Counting from the valence-band top, the study from r²SCAN+rVV10's energies, in the same gap, has (+1/0) shallow, about 0.014 eV from the conduction-band bottom by a hydrogen-like model.", "At a charge of +1, it has 4 Se at 2.25 to 2.36 Å, where Ga had 4 Se at 2.38 to 2.46 Å.", "Much of the conduction-band bottom lies on La, whose 4f levels r²SCAN+rVV10 misplaces, so the defect's levels are less sure than usual."], "on_the_method": {"known_error": "Twenty donors' levels were 0.13 eV from measured ones on average, but the eight deeper than 0.1 eV were 0.3 off and the worst 1.2."}}, "run_times": {"this_property": ["Our DFT code, r²SCAN single point, 2 runs (18 atoms): 20 s (24 k-points) and 55 s (120 k-points) on 4 vCPUs (AMD EPYC).", "Our DFT code, r²SCAN single point with band energies (18 atoms, 81 k-points, bands at 86 k-points): 35 s on 16 vCPUs (AMD EPYC).", "Our DFT code, r²SCAN single point with band energies, 2 runs (18 atoms, 81 k-points, bands at 4 k-points): 42 to 49 s each on 4 vCPUs (AMD EPYC).", "Our DFT code, HSE06 single point (18 atoms, 60 k-points): 5.3 min on 32 vCPUs (AMD EPYC).", "Our DFT code, r²SCAN DFPT Γ-point phonons, permittivity and Born charges with their ground state (18 atoms, 81 k-points, 192-point k-mesh for the density and further k-points of its own for the field's response): 5.6 min on 16 vCPUs (AMD EPYC).", "pydefect, finite-size charge corrections, 16 runs: 2 to 3 s each on 4 vCPUs (AMD EPYC), summing to 35 s.", "Its runs, timed or not, include those on the perfect crystal, and the semilocal search for the defect's structures."]}}